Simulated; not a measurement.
{"material": "amorphous Si₀.₉Be₀.₁O₁.₉ on 4H-SiC", "family": "amorphous insulators on GaN and silicon carbide", "design": {"channel": "4H-SiC", "host": "Si", "guest": "Be", "share": 0.1, "nitrogen": 0}, "what": "band alignment of amorphous Si₀.₉Be₀.₁O₁.₉ on 4H-SiC(0001)", "method": "The line-up is the mean of 10 stacks in r²SCAN, and the insulator's edges are the median of 6 vibrating cells in dielectric-dependent PBE0. All were quenched with the learned potential PET-MAD. The channel's edges are HSE06's, with spin–orbit coupling. The code is our DFT code, but for the channel's lattice and spin–orbit shift and the permittivity, which are VASP's. The interfaces are abrupt, with no interlayer. A stack has a gap if r²SCAN gives it over 0.3 eV at its one k-point. The others are averaged in, and the barriers are unsound if they are the majority. The optical permittivity is from r²SCAN in VASP.", "check_against_measurements": {"summary": "Barriers for holes were compared with 18 photoemission values from three groups, mostly of simple oxides on GaN. A change of insulator within one group's values was 0.63 eV off, against 1.03 eV for predicting no change, but among the metal oxides alone it was hardly better than predicting no change. Barriers for electrons failed the same check (1.6 eV off, no better than no change), and oxynitrides, the interface's own dipole and the other properties are unchecked.", "properties": {"barrier for holes": {"bar": "missed, with an error in a change of 0.63 eV, where 0.5 was allowed and predicting no change gives 1.03", "least_change_taken_as_resolved": "0.65 eV"}}, "failed": {"barrier for electrons": "an error in a change of 1.63 eV, against a bar of 0.50 and 1.60 for predicting no change"}}, "known_limit": "Against 12 measured cases on GaN and SiC, ten of this method's conduction edges were within about 0.8 eV, as often high as low. MgO's was about 3 eV too low, and that of an oxide of Al and Ti 1.5 eV too high. So a change in the barrier for electrons between insulators was no better than predicting none.", "caveats": ["By our own rule, a cell is partly crystallised if its cations' strongest Bragg peak is over half a perfect crystal's. Glassy ones have 0.15 to 0.4 of it, and some lie between.", "The hybrid's gaps of these glasses can miss those of real films by about 2 eV either way. Silica's is 9.9 eV against a measured 8.9 (Afanas'ev and Stesmans, 2000), and MgO's barriers on GaN are 2.3 eV for holes and 0.1 for electrons, against a measured 1.2 and 2.8 (Supardan and colleagues, 2019)."], "against_photoemission": "This very pair wasn't compared. In the check's SiO₂ on 4H-SiC, the insulator's conduction edge over the channel's valence edge is 0.13 eV above one group's measured value, and the barrier for holes is 0.88 eV above one group's measured value. This design may miss by another amount.", "percent_of_stacks_with_a_gap": 100.0, "channel_gap_ev": 3.137, "values": {"electron_barrier_ev": 2.907, "hole_barrier_ev": 3.468, "insulator_gap_ev": 9.512, "density_g_cm3": 2.239, "optical_permittivity": 2.16}, "standard_errors_of_sampling": {"electron_barrier_ev": 0.194, "hole_barrier_ev": 0.201, "insulator_gap_ev": 0.172, "density_g_cm3": 0.023, "optical_permittivity": 0.012}, "partly_crystallised_but_counted_with_the_rest": {"stacks": "0 of 10", "cells_of_the_glass": "0 of 6"}, "definitions": "The barrier for holes is the channel's valence edge less the insulator's, and that for electrons is the insulator's conduction edge less the channel's. By our own rule, the glass's valence edge passes over one filled level for every 20 anions, which in oxides usually puts it 0.2 to 0.7 eV under the highest, and with nitrogen can put it further. Its conduction edge passes over up to as many empty levels that are spread over fewer than ten atoms.", "run_times": ["r²SCAN and HSE06 on the channel's crystal in our DFT code (8 atoms): 8 s on 16 vCPUs (Intel Xeon).", "melt, quench and vibrations of the glass with PET-MAD, 6 runs (116 atoms): 2,391 to 2,605 s each on 4 vCPUs (AMD EPYC).", "r²SCAN relaxation of the glass in our DFT code, 6 runs (116 atoms): 122 to 390 s each on 16 vCPUs (AMD EPYC, Intel Xeon).", "levels of the glass in our DFT code, once with HSE06 and twice with dielectric-dependent PBE0, 6 runs (116 atoms): 245 to 318 s each on 16 vCPUs (AMD EPYC, Intel Xeon).", "melt and quench of the insulator on the channel with PET-MAD, 10 runs (290 atoms): 1,322 to 1,901 s each on 16 vCPUs (AMD EPYC).", "r²SCAN relaxation of the stack in our DFT code, 10 runs (386 atoms): 154 to 470 s each on 16 vCPUs (Intel Xeon)."]}